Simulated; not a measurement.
{"formula": "Y2GeSi", "space_group": "P2_1/m", "property": "orbital make-up of the electronic states", "method": {"name": "r²SCAN, with Löwdin's projections of the states", "program": "our DFT code", "known_error": "In our tests on 61 crystals, our DFT code and VASP agreed within 0.05 eV on a centre and 1 point on a share nine times in ten, but another choice of orbitals often changes a share by 10 to 60% of itself, and typically moves a centre by 0.1 eV, or by 0.3 for an early metal's d and 0.7 for a metal's p."}, "notes": ["Our DFT code projects the states on free atoms' orbitals, made orthogonal by Löwdin's method, and our own script averages over energy, so counts and shares are approximate.", "A shell's centre is the mean energy of the middle 80% of its filled states, over all its element's atoms, and its marks are the means around their 10% and 90% points. Its count includes its share of the bonds, so a formally empty shell has one too.", "Energies are from the Fermi level, and states are counted down to −17 eV. A shell may have gaps between its marks, so its centre is a mean and needn't be a level. Weight in a distant band can pull a mark far out, and the centre too.", "Densities of states are of both spins, and are converged to about 5%, except beside narrow peaks and in dips. Those at the Fermi level are averaged over about 0.1 eV, so beside a steep edge they take in its tail.", "The rest of the states lies in shells that aren't named, such as most elements' outer s, or in no orbital, as between the atoms. Most metals' empty p shells aren't projected on, so their neighbours' counts and shares take in part of that weight.", "The d shell of Y is wide enough to take in part of the neighbours' states, so its weight in the filled states and at the Fermi level can be too high."], "structure": {"cell": {"a": 5.733, "b": 3.896, "c": 8.348, "beta": 107.61}, "sites": [["Y", "2e", 0.2065, 0.25, 0.4287], ["Y", "2e", 0.7124, 0.25, 0.9317], ["Ge", "2e", 0.6297, 0.25, 0.2903], ["Si", "2e", 0.1305, 0.25, 0.7899]], "relaxed_in": "r²SCAN", "starting_structure": "a calculated one from the Alexandria database"}, "values": {"filled_shells": {"Y 4d": {"electrons_per_atom": 2.2, "centre_eV": -2.14, "lower_mark_eV": -7.0, "upper_mark_eV": -0.3}, "Ge 4s": {"electrons_per_atom": 1.3, "centre_eV": -8.99, "lower_mark_eV": -10.7, "upper_mark_eV": -5.5}, "Ge 4p": {"electrons_per_atom": 3.0, "centre_eV": -2.98, "lower_mark_eV": -6.2, "upper_mark_eV": -1.3}, "Si 3p": {"electrons_per_atom": 2.9, "centre_eV": -2.88, "lower_mark_eV": -6.2, "upper_mark_eV": -1.3}}, "states_at_the_fermi_level_per_eV_per_atom": 0.46, "mean_states_per_eV_per_atom_in_ranges_from_the_fermi_level": {"−1.5 to 0 eV": 0.44, "−0.3 to 0 eV": 0.47, "0 to 0.3 eV": 0.47, "0 to 1.5 eV": 0.45}, "shares_at_the_fermi_level_percent": {"Y 4d": 76, "Ge 4p": 9, "Si 3p": 9, "the rest": 6}, "states_at_the_fermi_level_per_eV_per_atom_of_its_element": {"Y 4d": 0.69, "Ge 4s": 0.005, "Ge 4p": 0.17, "Si 3p": 0.17}}, "ground_state": {"method": "r²SCAN", "program": "our DFT code", "energy_above_hull_meV_per_atom": 7, "magnetic_order": "none"}, "notes_on_the_results": {"notes": ["Within 1.5 eV of the Fermi level the density of states, per eV and atom and averaged over about 0.1 eV, is highest (0.61) at −0.55 eV. Within 1.5 eV of the Fermi level it is lowest (0.20) at −1.40 eV."]}, "run_times": {"this_property": ["Our DFT code, r²SCAN single point with density of states (8 atoms, 315 k-points, 1,836-point k-mesh for the density of states): 30 s on 16 vCPUs (AMD EPYC)."]}}